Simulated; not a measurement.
{"formula": "Na2MnCr2O6", "space_group": "C2/m", "property": "effective masses", "method": {"name": "r²SCAN+U without spin–orbit coupling or phonons, as the bare bands' conductivity masses, averaged over each edge's carriers at 300 K", "program": "The DFT code and BoltzTraP2 26.3.1"}, "notes": ["A carrier's mass is the harmonic mean over directions.", "The distance to the next band is the least at one k-point, among the states within 0.1 eV of the edge.", "A density-of-states mass is that of one band with both spins which would hold as many carriers.", "The moments are held in their order, which a real crystal may have lost at 300 K. Another order, even of nearly the same energy, can halve or double a heavy mass.", "These masses can depend strongly on the U, and with the same U two codes differed by a quarter in one of our tests. Real carriers in such a crystal may hop as small polarons, which are left out.", "Coordinates of k are in the reciprocal axes of the conventional cell.", "The remaining notes are on the crystal's structure and ground state.", "In our tests on oxides, the gap in r²SCAN with a U missed measured ones by 0.5 eV on average, and was about as often too wide as too narrow.", "r²SCAN+U can choose the wrong magnetic order, or give one to a crystal that really has none."], "caution": "Some of these results are doubtful; see the notes after them.", "structure": {"cell": {"a": 5.064, "b": 8.713, "c": 5.681, "beta": 107.28}, "sites": [["Na", "4g", 0, 0.1682, 0], ["Mn", "2c", 0, 0, 0.5], ["Cr", "4h", 0, 0.3351, 0.5], ["O", "4i", 0.2542, 0, 0.3103], ["O", "8j", 0.2225, 0.1631, 0.6884]], "relaxed_in": "r²SCAN+U (U = 1.7 eV on Mn and 1 eV on Cr)", "starting_structure": "a calculated one from the Alexandria database"}, "values": {"electron_mass_mₑ": 4.7, "electron_masses_by_direction_mₑ": {"at 2° from [101]": 2.9, "along b": 5.3, "at 5° from [10−1]": 10}, "electron_density_of_states_mass_mₑ": 4.4, "effective_density_of_conduction_states_at_300_K_per_cm3": 2.3e+20, "conduction_bottom_at": "near k = (0.2, 1, 0.32)", "distance_to_the_next_conduction_band_of_its_spin_eV": 0.13, "distance_to_the_conduction_bottom_of_the_other_spin_eV": 0.86, "hole_mass_mₑ": 5.6, "hole_masses_by_direction_mₑ": {"along b": 4.1, "along a": 4.3, "normal to the ab plane": 17}, "hole_density_of_states_mass_mₑ": 7.6, "effective_density_of_valence_states_at_300_K_per_cm3": 5.3e+20, "valence_top_at": "zone-boundary point k = (0, 1, 0)", "distance_to_the_next_valence_band_of_its_spin_eV": 0.01, "distance_to_the_valence_top_of_the_other_spin_eV": 0.05}, "ground_state": {"method": "r²SCAN+U", "program": "dft", "energy_above_hull_meV_per_atom": 0, "magnetic_order": "ferrimagnetic", "kind_of_order_is_decided_in_this_method": false}, "notes_on_the_results": {"notes": ["The remaining notes are on the crystal's structure and ground state.", "The magnetic order is undecided, since the lowest states are too close to rank with confidence.", "The gap depends on the order: in r²SCAN+U and on the same k-points, another state, with opposed spins and no net moment, has a gap that is 0.11 eV wider.", "A non-collinear magnetic order, of which none was calculated, is likely to be lower."], "on_the_method": {"known_error": "We have no test on magnets or on bands as narrow as its electrons' and holes', whose masses depend strongly on the functional and the U, and whose real carriers often hop as small polarons."}}, "run_times": {"this_property": ["r²SCAN+U single point with band energies, 5 runs (11 atoms, 384 k-points, spin-polarised): from 15 s (bands at 1 k-point) to 46 s (bands at 320 k-points) on 16 vCPUs (AMD EPYC), summing to 2.4 min.", "BoltzTraP2, band interpolation and Boltzmann transport (11 atoms, 8 bands, 381 irreducible k-points): 12 s on 4 vCPUs (Intel Xeon).", "Together these used 39 vCPU-minutes."]}}